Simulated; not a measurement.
{"formula": "C11H13NO3", "space_group": "P2_1", "property": "band gap", "method": {"name": "HSE06, without phonons or spin–orbit coupling, but for the values that name the coupling", "program": "dft", "known_error": ""}, "notes": ["HSE06's band edges were sought on its k-mesh, at points where the ground state's bands lie at or near their edges, and where its own levels pointed to a narrower gap. So a place that symmetry doesn't fix is usually taken from those bands, and is only rough.", "Coordinates of k are in the reciprocal axes of the conventional cell."], "values": {"band_gap_eV": 3.9, "gap_type": "indirect", "valence_top_at": "zone-boundary point k = (0, 0, 0.5)", "conduction_bottom_at": "near k = (0.5, 0.3, 0)", "least_direct_gap_eV": 3.93, "least_direct_gap_at": "near k = (0.43, 0, 0.01)", "band_gap_with_spin_orbit_eV": 3.9}, "structure": {"cell": {"a": 5.472, "b": 7.65, "c": 12.255, "beta": 93.28}, "sites": [["C", "2a", 0.028, 0, 0.3262], ["C", "2a", 0.0417, 0.2029, 0.9421], ["C", "2a", 0.082, 0.217, 0.0548], ["C", "2a", 0.1746, 0.0584, 0.7157], ["C", "2a", 0.1827, 0.2482, 0.7507], ["C", "2a", 0.2113, 0.2719, 0.873], ["C", "2a", 0.2338, 0.1076, 0.3645], ["C", "2a", 0.2919, 0.2994, 0.0989], ["C", "2a", 0.3319, 0.3689, 0.458], ["C", "2a", 0.4179, 0.3583, 0.9175], ["C", "2a", 0.4587, 0.3712, 0.0302], ["H", "2a", 0.051, 0.6623, 0.8924], ["H", "2a", 0.0256, -0.0111, 0.7518], ["H", "2a", 0.1213, 0.6377, 0.0917], ["H", "2a", 0.1557, 0.5514, 0.6735], ["H", "2a", 0.1521, 0.0464, 0.6269], ["H", "2a", 0.2334, 0.4783, 0.4906], ["H", "2a", 0.3255, 0.3081, 0.1869], ["H", "2a", 0.3315, 0.3166, 0.7135], ["H", "2a", 0.3475, -0.0021, 0.7436], ["H", "2a", 0.4477, 0.3068, 0.5222], ["H", "2a", 0.3783, 0.9372, 0.9366], ["H", "2a", 0.444, 0.413, 0.3928], ["H", "2a", 0.4514, 0.9128, 0.1363], ["O", "2a", 0.1477, 0.2489, 0.4157], ["O", "2a", 0.2456, 0.7523, 0.2905], ["O", "2a", 0.4503, 0.0824, 0.3531], ["N", "2a", 0.0508, 0.8378, 0.2922]], "relaxed_in": "r²SCAN+rVV10", "starting_structure": "a measured one from the Crystallography Open Database"}, "ground_state": {"method": "r²SCAN+rVV10", "program": "dft", "energy_above_hull_meV_per_atom": 257, "band_gap_eV": 3.03, "magnetic_order": "none"}, "notes_on_the_results": {"notes": ["Spin–orbit coupling doesn't change the gap in r²SCAN on this structure, and so is taken not to change HSE06's.", "The remaining notes are on the crystal's structure and ground state.", "Its volume ends 9% smaller than in the measured structure from which it began. The calculation leaves out thermal and zero-point expansion."]}, "run_times": {"this_property": ["HSE06 single point with band energies (56 atoms, 18 k-points, bands at 9 k-points): 42 s on 16 vCPUs (AMD EPYC).", "r²SCAN single point, 2 runs (56 atoms): 11 s (24 k-points) and 19 s (105 k-points) on 16 vCPUs (AMD EPYC).", "r²SCAN single point with band energies, 3 runs (56 atoms, 24 k-points): from 16 s (bands at 11 k-points) to 31 s (bands at 76 k-points) on 16 vCPUs (AMD EPYC), summing to 66 s.", "r²SCAN+SOC single point with band energies (56 atoms, 24 k-points, with a search for the band edges over many further k-points): 1.9 min on 16 vCPUs (AMD EPYC).", "Together these used 67 vCPU-minutes.", "Of these, the runs added for a study of the band edges with spin–orbit coupling (methods run: r²SCAN, r²SCAN+SOC) used 55 vCPU-minutes.", "A calculation may also rest on runs that weren't added for it."]}}